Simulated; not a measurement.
{"formula": "Rb2AcTa2O7", "space_group": "I4/mmm", "property": "orbital make-up of the electronic states", "method": {"name": "r²SCAN, with Löwdin's projections of the states", "program": "our DFT code", "known_error": "In our tests on 61 crystals, our DFT code and VASP agreed within 0.05 eV on a centre and 1 point on a share nine times in ten, but another choice of orbitals often changes a share by 10 to 60% of itself, and typically moves a centre by 0.1 eV, or by 0.3 for an early metal's d and 0.7 for a metal's p."}, "notes": ["Our DFT code projects the states on free atoms' orbitals, made orthogonal by Löwdin's method, and our own script averages over energy, so counts and shares are approximate.", "A shell's centre is the mean energy of the middle 80% of its filled states, over all its element's atoms, and its marks are the means around their 10% and 90% points. Its count includes its share of the bonds, so a formally empty shell has one too.", "What a shell has below the lowest energy that is counted, as in the 2s bands of N, O and F, is left out, so its count can be short.", "Energies are from the Fermi level, and states are counted down to −12 eV, or −17 for Rb 4p. A shell may have gaps between its marks, so its centre is a mean and needn't be a level. Weight in a distant band can pull a mark far out, and the centre too.", "Densities of states are of both spins, and are converged to about 5%, except beside narrow peaks and in dips. Those at the Fermi level are averaged over about 0.1 eV, so beside a steep edge they take in its tail.", "The empty d shell of Rb isn't projected on, though those of Ca, Sr and Ba are. So the other atoms' figures take in part of that weight, and can read up to about a fifth higher than they would beside one of those three.", "The rest of the states lies in shells that aren't named, such as most elements' outer s, or in no orbital, as between the atoms. Most metals' empty p shells aren't projected on, so their neighbours' counts and shares take in part of that weight.", "The d shell of Ac is wide enough to take in part of the neighbours' states, so its weight in the filled states and at the Fermi level can be too high.", "The f shell of Ac is empty in the free atom, so its count is mixed in from other states, and its weight in the filled states and at the Fermi level depends much on the projection.", "These states are calculated without spin–orbit coupling, which would split Rb 4p and Ta 5d."], "values": {"filled_shells": {"Rb 4p": {"electrons_per_atom": 5.9, "centre_eV": -13.57, "lower_mark_eV": -13.9, "upper_mark_eV": -13.4}, "Ac 6d": {"electrons_per_atom": 1.0, "centre_eV": -7.04, "lower_mark_eV": -8.7, "upper_mark_eV": -5.0}, "Ac 5f": {"electrons_per_atom": 0.4, "centre_eV": -6.48, "lower_mark_eV": -8.8, "upper_mark_eV": -4.0}, "Ta 5d": {"electrons_per_atom": 2.5, "centre_eV": -6.86, "lower_mark_eV": -8.9, "upper_mark_eV": -1.0}, "O 2p": {"electrons_per_atom": 4.9, "centre_eV": -6.39, "lower_mark_eV": -8.5, "upper_mark_eV": -5.0}}, "states_at_the_fermi_level_per_eV_per_atom": 0.09, "mean_states_per_eV_per_atom_in_ranges_from_the_fermi_level": {"−1.5 to 0 eV": 0.056, "−0.3 to 0 eV": 0.082, "0 to 0.3 eV": 0.1, "0 to 1.5 eV": 0.5}, "shares_at_the_fermi_level_percent": {"Ta 5d": 77, "O 2p": 14, "Ac 6d": 4, "Ac 5f": 3, "the rest": 3}, "states_at_the_fermi_level_per_eV_per_atom_of_its_element": {"Ac 6d": 0.039, "Ac 5f": 0.029, "Ta 5d": 0.41, "O 2p": 0.022}}, "structure": {"cell": {"a": 4.053, "c": 22.516}, "sites": [["Rb", "4e", 0, 0, 0.1922], ["Ac", "2a", 0, 0, 0], ["Ta", "4e", 0, 0, 0.4054], ["O", "2b", 0, 0, 0.5], ["O", "4e", 0, 0, 0.3234], ["O", "8g", 0, 0.5, 0.0822]], "relaxed_in": "r²SCAN", "starting_structure": "a calculated one from the Alexandria database"}, "ground_state": {"method": "r²SCAN", "program": "our DFT code", "energy_above_hull_meV_per_atom": 0, "magnetic_order": "none"}, "notes_on_the_results": {"notes": ["Within 1.5 eV of the Fermi level the density of states, per eV and atom and averaged over about 0.1 eV, is highest (1.09) at +1.40 eV. Unaveraged, it is under 0.002, as in a gap or a very light band, from about −4.55 to −1.45 eV.", "The remaining notes are on the crystal's structure and ground state.", "The ground state's Fermi level lies about 1.4 eV above a gap of about 3.1 eV, with 1 electron between them for every 12 atoms."]}, "run_times": {"this_property": ["Our DFT code, r²SCAN single point with density of states (12 atoms, 9×9×9 k-mesh, 17×17×17 k-mesh for the density of states): 82 s on 16 vCPUs (Intel Xeon)."]}}